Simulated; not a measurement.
{"formula": "AlNbO4", "space_group": "F-43m", "property": "spin–orbit splittings at the band edges", "method": {"name": "r²SCAN with spin–orbit coupling", "program": "dft", "known_error": "In our tests on 11 semiconductors with no atom heavier than tellurium, r²SCAN's split-off energies were typically 5% under the measured ones (in Carrier and Wei, arXiv:cond-mat/0403409), while its gaps are usually too narrow, and its spin splittings have had only one test against measurement (Sakano et al., arXiv:1205.3005)."}, "notes": ["The bands, and so the gap, were made self-consistent with spin–orbit coupling, with no atom moved.", "Coordinates of k are in the reciprocal axes of the conventional cell.", "The remaining notes are on the crystal's structure and ground state.", "In a wide-gap oxide of Ti, V, Nb, Ta, Mo or W, the gap in r²SCAN is typically 0 to 15% below the measured edge of absorption, by our tests."], "values": {"r²SCAN_gap_without_the_coupling_eV": 5.47, "r²SCAN_gap_with_the_coupling_eV": 5.47, "valence_top_at": "Γ", "conduction_bottom_at": "near k = (1, 0.04, 0)", "valence_spin_splitting_meV": 0, "conduction_spin_splitting_meV": 6, "conduction_spin_splitting_coefficient_α_eV_Å": 0.09}, "structure": {"cell": {"a": 8.273}, "sites": [["Al", "4a", 0, 0, 0], ["Nb", "4c", 0.25, 0.25, 0.25], ["O", "16e", 0.1219, 0.1219, 0.1219]], "relaxed_in": "r²SCAN", "starting_structure": "a calculated one from the Alexandria database"}, "ground_state": {"method": "r²SCAN", "program": "dft", "energy_above_hull_meV_per_atom": 116, "magnetic_order": "none"}, "notes_on_the_results": {"notes": ["Without the coupling, neither edge is a threefold level that lies clear of the other bands, so no split-off energy is given.", "Spins at the valence edge: the band's two branches lie within 1 meV of each other. At Γ the level is fourfold, or nearly, so no one linear coefficient describes it.", "Spins at the conduction edge: the band's two branches lie 5.7 meV apart. The edge lies 0.032 Å⁻¹ from X, where time reversal makes them meet, and under 1 meV lower than the band there. Near X they part by 2αk, with a linear coefficient α of 0.09 eV Å across [1 0 0] and next to nothing along it. The spins turn the opposite way to k as k goes round the point, in Dresselhaus's pattern. Their component along any one axis makes up at most 50% of their squared length, with each direction of k weighted by its splitting squared. The points that are equivalent to it, or nearly, have other axes, and over them all the share is 33%. Rashba's pattern makes up 0% of the spins' squared length, with the same weights.", "The remaining notes are on the crystal's structure and ground state.", "The crystal lies 116 meV per atom above another structure of this formula, one from the Materials Project in space group C2/m."]}, "run_times": {"this_property": ["r²SCAN+SOC single point with band energies (6 atoms, 4×4×4 k-mesh, with a search for the band edges over many further k-points): 8 s on 16 vCPUs (Intel Xeon)."]}}